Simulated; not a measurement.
{"formula": "La4RuSi", "space_group": "C2/c", "property": "plasma frequency and Fermi velocity", "method": {"name": "r²SCAN", "program": "The DFT code and BoltzTraP2 26.3.1", "known_error": "In our tests on 28 metals, its plasma frequencies missed the measured ones by 13% in the median and were mostly too high, most of all in the magnets Fe and FeSn, at 1.7 and 2.6 times the measured."}, "notes": ["BoltzTraP2 interpolated the bands from 3431 irreducible k-points. The sums over the Fermi surface are at 300 K, without spin–orbit coupling. The plasma frequency is Drude's, unscreened. All electrons are taken to have one mean free path λ, which isn't calculated. Correlations that make electrons heavier are left out.", "These are the figures of the magnetic order that is given, and can change much with that order."], "caution": "The crystal's structure or ground state is in some doubt; see the notes after the results.", "structure": {"cell": {"a": 9.104, "b": 14.096, "c": 6.451, "beta": 121.52}, "sites": [["La", "8f", 0.1215, 0.1857, 0.0826], ["La", "8f", 0.2179, 0.4372, 0.3166], ["Ru", "4e", 0, 0.0061, 0.25], ["Si", "4e", 0, 0.6254, 0.25]], "relaxed_in": "r²SCAN", "starting_structure": "a calculated one from the Alexandria database"}, "values": {"plasma_frequency_eV": 2.13, "rms_fermi_velocity_1e5_m_per_s": 2.71, "resistivity_times_mean_free_path_1e-16_ohm_m2": 31.7, "lowest_plasma_frequency_eV": 1.73, "highest_plasma_frequency_eV": 2.52, "resistivity_times_mean_free_path_along_best_axis_1e-16_ohm_m2": 23.1, "resistivity_times_mean_free_path_along_worst_axis_1e-16_ohm_m2": 44.9, "spin_polarisation_of_current_percent": 13}, "ground_state": {"method": "r²SCAN", "program": "dft", "energy_above_hull_meV_per_atom": 61, "magnetic_order": "ferromagnetic", "kind_of_order_is_decided_in_this_method": false}, "notes_on_the_results": {"notes": ["The plasma frequency is 2.52 eV at 12° from c, 2.05 at 12° from the normal to the bc plane and 1.73 along b, with a root mean square of 2.13.", "The resistivity times λ is 23.1 × 10⁻¹⁶ Ω m² at 12° from c, 34.3 at 12° from the normal to the bc plane and 44.9 along b, with a harmonic mean of 31.7.", "The mean plasma frequency is 1.59 eV for the majority spin and 1.40 eV for the minority spin, which add in squares. In these sums the two spins have 0.32 and 0.37 states per eV and atom, with root-mean-square velocities of 3.00 and 2.44 × 10⁵ m/s. With one relaxation time, the current's spin polarisation is 13%, in favour of the majority spin.", "The remaining notes are on the crystal's structure and ground state.", "The magnetic order is undecided, since a rougher run with opposed spins, which are slight within the atomic spheres, ended near or below parallel spins and wasn't followed up. DFT often gives a metal weak moments that the real one lacks, so this one's may not be real."]}, "run_times": {"this_property": ["r²SCAN single point with band energies, 14 runs (12 atoms, 288 k-points, spin-polarised): from 83 s (bands at 186 k-points) to 2.6 min (bands at 647 k-points) on 16 vCPUs (AMD EPYC), summing to 30 min.", "BoltzTraP2, band interpolation and Boltzmann transport, 4 runs (12 atoms, 18 bands): from 5 s (72 irreducible k-points) to 14 s (1,294 irreducible k-points) on 4 vCPUs, summing to 34 s.", "BoltzTraP2, band interpolation and Boltzmann transport (12 atoms, 18 bands, 3,431 irreducible k-points): 45 s on 32 vCPUs (AMD EPYC).", "Together these used 8.5 vCPU-hours."]}}